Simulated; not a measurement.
{"formula": "Pr2Ni2Cd", "space_group": "P4/mbm", "property": "surface energy and work function", "of": {"face": "(1 0 0)", "termination": "Pr, with Ni at 0.49 Å beneath it as cut"}, "method": {"name": "r²SCAN on a slab", "program": "our DFT code", "known_error": "In our r²SCAN tests, work functions were 0.2 eV too low on average and up to 0.7 (37 faces of 16 crystals), and five elements' mean surface energies within 21% of measurement; compounds' are untested."}, "notes": ["The slab has no spin, so any moment that Ni would take up at the face is left out.", "The surface stress is rough: in our test on one face of a metal, it went from 0.8 to 1.9 N/m with the mesh and the thickness.", "The cut breaks 13.8 Pr–Cd (3.37 Å), 13.8 Pr–Ni (2.93 Å), 13.8 Pr–Pr (3.92 Å) and 6.9 Ni–Cd (3.03 Å) bonds per nm², for the two new faces together.", "The slab is bare and stoichiometric. A learned potential (PET-OMat) chose its cut and starting positions, from which r²SCAN relaxed it. A reconstruction may have been missed, and no other thickness was tried.", "The remaining notes are on the crystal's structure and ground state.", "A real form can lie above another if it is made at high pressure or temperature. DFT can also misrank two forms, as r²SCAN puts rutile above anatase, and hcp Co above bcc.", "Pr is calculated as trivalent, with its 4f electrons held in the core, so their moment and levels are left out. Its PAW file is pslibrary's, regenerated with an added f projector that was set by agreement with VASP."], "values": {"surface_energy_J_per_m2": 1.2, "work_function_eV": 2.72, "tensile_surface_stress_averaged_over_directions_N_per_m": 1.0, "outer_atoms_move_out_from_slab_middle_A": {"Pr": -0.04}}, "structure": {"cell": {"a": 7.536, "c": 3.847}, "sites": [["Pr", "4g", 0.1791, 0.6791, 0], ["Ni", "4h", 0.3863, 0.8863, 0.5], ["Cd", "2b", 0, 0, 0.5]], "relaxed_in": "r²SCAN", "starting_structure": "a measured one from the Crystallography Open Database", "slab": {"atoms": 20, "thickness_A": 15.1, "surface_cell": {"a": 3.85, "b": 7.54, "gamma": 90.0}}}, "ground_state": {"method": "r²SCAN", "program": "our DFT code", "energy_above_hull_meV_per_atom": 22, "magnetic_order_without_4f_moments": "none"}, "notes_on_the_results": {"notes": ["Another cut of this face gives 1.21 J/m².", "The remaining notes are on the crystal's structure and ground state.", "The crystal lies 22 meV per atom above another structure of this formula, one built by analogy with a form of La₂Ni₂Cd, in space group Cmmm."]}, "run_times": {"this_property": ["The learned potential PET-OMat, first guess at the structure, which DFT may not use (10 atoms): 10 s on 4 vCPUs (AMD EPYC).", "The learned potential PET-OMat, screening and relaxations of candidate slabs, 3 runs (at most 112 atoms): from 43 s (1 face) to 2.9 min (11 faces) on 16 vCPUs (AMD EPYC), summing to 4.5 min.", "Our DFT code, r²SCAN relaxation in a fixed cell, 5 runs (cell with vacuum): from 67 s (20 atoms, 50 k-points, 4 steps) to 2.2 min (30 atoms, 40 k-points, 5 steps) on 16 vCPUs, summing to 8.2 min.", "Our DFT code, r²SCAN single point, 9 runs: from 17 s (10 atoms, 1,080 k-points) to 2.3 min (30 atoms, 90 k-points, cell with vacuum) on 16 vCPUs, summing to 12 min.", "Together these used 6.6 vCPU-hours.", "These runs were for 5 cuts of its faces together."]}}